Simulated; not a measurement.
{"material": "amorphous SiO₂/largely crystalline HfO₂ with an oxide layer of 75% P and 25% Ba", "family": "dipole layers between amorphous silica and largely crystalline hafnia", "design": {"dopant": "P", "codopant": "Ba", "share": 25}, "added_cations_1e14_per_cm2": {"Ba": 1.81, "P": 5.44}, "method": "Learned potentials made this structure. NEP89 quenched the two films, and PET-MAD relaxed them, and then, with every mass set to 25 u, melted the middle of the stack at 5000 K, held it at 3200 K for 4.5 ps, cooled it to 1400 K in 9 ps and then to 100 K, and relaxed it. r²SCAN at 500 eV (PAW, Γ point, dipole correction) then relaxed it for up to 12 steps, towards 0.12 eV/Å. Atoms tagged 0 stayed where the potentials put them, and those tagged 2 moved as one body. The undoped stacks' and crystalline oxides' values were calculated beforehand in the DFT code, with the same PAW files. A threshold shift is the vacuum step of a blank, which is the same stack with a layer of HfO₂, less this stack's. In trials with P alone, no chain of bonds joined the silica to the hafnia in 3 of 16 cells. The shift of such a cell is that of two separate faces with the oxide between them, and not of a bonded gate stack.", "check_against_measurements": "This method missed its check: for six elements, differences between mean shifts were 0.32 V off, where 0.25 was allowed and predicting no change gives 0.44. That supports a large change's direction, and not its size. The other quantities are unchecked. No measured shift was compared for Ba. No measured shift was compared for P.", "limits": "There is no silicon channel, gate metal or fixed charge, and the layer was put at the interface by hand. The potentials have no explicit long-range electrostatics. PET-MAD's energies favour large dipoles more than r²SCAN's do, so it probably exaggerates differences between layers. The slab's free faces can set its gap. The melt's height is fixed by an assumed volume for each oxide, which the added thickness mostly repeats.", "note": "This is one small glass. Its step scatters from glass to glass by 0.6 to 1.2 V, depending on the layer, so only the mean of many is a prediction. A state's shares are as the DFT code divides it among the atoms, and another division would give other shares.", "zero_of_the_shifts": "The blank only adds HfO₂ to HfO₂, which should shift nothing, yet its vacuum step lies 0.26 ± 0.05 V from that of the stack with no layer, for an unknown cause. So the zero of these shifts is unsure by about that much, and those from the blank were mostly more negative than the measured ones.", "threshold_shift_of_all_cells_V": {"mean": -0.817, "standard_error": 0.097, "cells": 127, "mean_from_the_stack_with_no_layer": -0.553}, "r2SCAN": {"vacuum_step_hafnia_less_silica_eV": -0.967, "slab_gap_eV": 4.176, "highest_filled_state_shares": {"O": 0.95, "Si": 0.01, "Hf": 0.0, "P": 0.03, "Ba": 0.01}, "lowest_empty_state_shares": {"O": 0.39, "Si": 0.0, "Hf": 0.61, "P": 0.0, "Ba": 0.0}, "threshold_shift_V": -0.582, "largest_force_left_eV_per_angstrom": 0.091, "dopants": {"Ba": {"effective_coordination_number": 5.65, "oxygen_bond_angstrom": 2.737, "share_of_its_oxygens_on_Si": 0.25, "share_of_its_oxygens_on_Hf": 0.33}, "P": {"effective_coordination_number": 3.89, "oxygen_bond_angstrom": 1.535, "share_of_its_oxygens_on_Si": 0.26, "share_of_its_oxygens_on_Hf": 0.43}}, "Si_O_Si_bridges": 41, "oxygens_on_one_Si": 14, "O_O_bonds": 0}, "structure_from_the_learned_potentials": {"cell_angstrom": [10.5, 10.5, 30.0], "elements": "O O Si O O O O O O O Si O O O Si Si O O Si Si O O Si Si O O Si O Si Si O Si Si Si Si Si O Si Si O Si O Si O O O O O Si O O O O O O Si O O O O O O O Si O O Si O O O O O Hf O O Hf O O O O O Hf Hf Hf O Hf O O O O Hf O O O Hf O O Hf Hf O O O O O O O Hf O O O Hf Hf Hf O O O O O O O O Hf O O O Hf Hf Hf O Hf O Hf O O Hf O O O O Hf Hf Hf O O P O Ba O Ba O P O P O O O O O O P O O O O O P P O O", "tags": "0101110100101101000010010111110001110000000001010000111101111101111110002112122122111122222122111122112112122111211221212211211212222112112212211111111111111111111111111", "positions_angstrom": [[8.918, 8.432, 8.324], [5.346, 0.176, 10.817], [9.775, 1.052, 7.09], [7.857, 10.123, 10.036], [10.08, 8.794, 10.744], [6.286, 2.819, 12.953], [4.837, 8.443, 7.922], [4.098, 8.267, 14.495], [6.283, 1.078, 8.538], [0.777, 1.049, 6.503], [7.651, 7.591, 12.439], [5.702, 6.305, 5.493], [0.59, 0.758, 11.206], [4.785, 6.397, 9.884], [7.134, 6.383, 6.366], [1.444, 0.615, 12.562], [3.78, 4.45, 5.238], [2.109, 9.531, 5.378], [1.842, 8.138, 6.219], [5.511, 2.351, 7.892], [8.723, 8.749, 12.934], [2.535, 3.349, 7.192], [4.111, 5.93, 5.889], [9.163, 4.203, 10.433], [6.579, 3.515, 7.669], [0.754, 9.757, 13.142], [0.275, 1.652, 9.924], [5.516, 10.123, 13.438], [10.267, 8.689, 12.376], [8.665, 8.713, 9.918], [4.159, 5.885, 7.513], [8.142, 3.76, 7.391], [2.794, 3.078, 8.761], [1.713, 3.154, 14.346], [3.893, 4.926, 13.813], [6.059, 4.868, 16.069], [8.94, 2.442, 6.791], [2.239, 0.499, 6.076], [9.228, 8.556, 6.733], [8.087, 7.658, 5.964], [5.133, 6.892, 8.356], [8.111, 5.044, 6.366], [3.501, 2.99, 5.928], [4.367, 2.756, 8.961], [4.866, 2.257, 6.418], [10.006, 2.854, 10.618], [2.849, 6.98, 5.57], [3.944, 5.482, 12.267], [3.508, 9.333, 8.251], [3.264, 0.193, 7.357], [6.653, 6.576, 7.908], [2.259, 8.384, 7.788], [7.71, 7.673, 10.775], [0.508, 7.334, 12.844], [0.546, 4.108, 13.779], [3.943, 10.019, 11.208], [0.204, 7.961, 6.276], [2.936, 4.392, 9.876], [7.85, 4.162, 11.438], [8.153, 6.192, 13.007], [4.136, 8.624, 12.008], [1.934, 3.41, 15.946], [8.663, 4.085, 8.902], [6.645, 0.648, 10.039], [3.257, 9.67, 9.789], [10.015, 5.371, 11.088], [4.206, 5.072, 10.691], [1.704, 2.076, 9.304], [4.893, 5.423, 17.118], [9.102, 10.183, 6.481], [2.8, 1.732, 5.145], [9.939, 0.973, 8.71], [10.301, 7.943, 24.428], [6.921, 4.918, 19.024], [8.483, 10.465, 21.253], [6.8, 2.695, 24.431], [1.566, 5.18, 21.216], [1.553, 3.989, 24.802], [3.3, 1.22, 23.041], [8.494, 5.141, 21.26], [10.299, 9.195, 22.845], [3.3, 2.694, 24.429], [3.148, 9.201, 20.667], [10.291, 9.595, 20.653], [8.921, 8.06, 20.519], [5.086, 6.283, 19.186], [8.551, 1.55, 24.855], [3.3, 6.471, 23.043], [6.802, 6.47, 23.042], [8.549, 9.238, 24.803], [8.551, 5.358, 23.33], [3.54, 7.282, 20.063], [10.301, 6.473, 23.039], [1.549, 1.548, 24.853], [2.826, 4.992, 16.763], [8.799, 6.909, 17.621], [5.18, 2.558, 20.717], [10.384, 3.8, 20.722], [3.301, 7.944, 24.43], [5.05, 1.548, 24.854], [1.583, 10.387, 21.279], [5.062, 5.119, 21.01], [10.3, 1.221, 23.042], [6.292, 9.628, 16.325], [10.306, 5.348, 19.392], [5.051, 6.798, 24.855], [8.321, 3.112, 17.885], [6.8, 9.194, 22.846], [10.3, 3.945, 22.848], [2.996, 5.738, 14.906], [1.681, 6.343, 19.543], [6.983, 9.171, 20.722], [6.802, 7.943, 24.43], [3.228, 4.847, 19.009], [3.293, 0.629, 16.617], [5.046, 3.989, 24.803], [8.547, 3.99, 24.805], [6.658, 3.462, 16.62], [6.801, 1.221, 23.043], [1.48, 2.698, 20.628], [8.553, 6.798, 24.855], [5.05, 0.108, 23.33], [6.581, 7.235, 20.151], [8.482, 2.953, 19.932], [3.3, 3.944, 22.845], [3.358, 3.417, 20.516], [6.699, 3.776, 20.777], [1.549, 0.108, 23.327], [3.202, 3.444, 13.688], [5.05, 5.358, 23.33], [5.05, 9.238, 24.803], [8.549, 0.109, 23.33], [6.8, 3.943, 22.847], [7.283, 5.95, 15.915], [10.049, 5.676, 13.11], [1.548, 9.239, 24.801], [1.791, 6.464, 17.49], [1.165, 8.15, 20.132], [3.301, 9.193, 22.845], [10.301, 2.694, 24.431], [8.455, 6.382, 19.609], [1.55, 5.359, 23.33], [1.549, 6.798, 24.855], [5.052, 9.866, 21.068], [3.616, 0.737, 18.084], [2.894, 10.131, 18.891], [1.817, 8.834, 15.776], [5.137, 8.186, 18.098], [5.547, 1.389, 15.137], [6.159, 7.734, 13.071], [5.955, 9.455, 17.753], [5.317, 4.718, 14.623], [8.796, 6.003, 16.379], [9.176, 4.58, 16.833], [9.698, 6.435, 15.254], [0.17, 0.235, 16.533], [1.379, 1.649, 13.79], [5.477, 4.004, 10.843], [2.993, 0.478, 12.096], [6.615, 3.244, 11.589], [7.117, 9.563, 18.759], [3.46, 2.106, 18.725], [10.065, 0.055, 18.939], [8.402, 1.184, 17.309], [5.165, 0.324, 18.227], [4.972, 8.726, 13.381], [9.94, 0.905, 17.644], [7.1, 2.05, 10.706], [10.308, 2.386, 18.003]]}, "structure_after_r2SCAN": {"cell_angstrom": [10.5, 10.5, 30.0], "elements": "O O Si O O O O O O O Si O O O Si Si O O Si Si O O Si Si O O Si O Si Si O Si Si Si Si Si O Si Si O Si O Si O O O O O Si O O O O O O Si O O O O O O O Si O O Si O O O O O Hf O O Hf O O O O O Hf Hf Hf O Hf O O O O Hf O O O Hf O O Hf Hf O O O O O O O Hf O O O Hf Hf Hf O O O O O O O O Hf O O O Hf Hf Hf O Hf O Hf O O Hf O O O O Hf Hf Hf O O P O Ba O Ba O P O P O O O O O O P O O O O O P P O O", "tags": "0101110100101101000010010111110001110000000001010000111101111101111110002112122122111122222122111122112112122111211221212211211212222112112212211111111111111111111111111", "positions_angstrom": [[8.918, 8.432, 8.324], [5.318, 0.158, 10.766], [9.775, 1.052, 7.09], [7.858, 10.134, 10.047], [10.062, 8.758, 10.71], [6.301, 2.811, 12.946], [4.837, 8.443, 7.922], [4.057, 8.206, 14.381], [6.283, 1.078, 8.538], [0.777, 1.049, 6.503], [7.631, 7.533, 12.382], [5.702, 6.305, 5.493], [0.612, 0.689, 11.142], [4.797, 6.401, 9.868], [7.134, 6.383, 6.366], [1.43, 0.539, 12.511], [3.78, 4.45, 5.238], [2.109, 9.531, 5.378], [1.842, 8.138, 6.219], [5.511, 2.351, 7.892], [8.707, 8.68, 12.897], [2.535, 3.349, 7.192], [4.111, 5.93, 5.889], [9.164, 4.176, 10.422], [6.579, 3.515, 7.669], [0.714, 9.704, 13.094], [0.278, 1.641, 9.916], [5.526, 10.016, 13.288], [10.247, 8.631, 12.332], [8.641, 8.711, 9.904], [4.159, 5.885, 7.513], [8.142, 3.76, 7.391], [2.794, 3.078, 8.761], [1.638, 3.096, 14.204], [3.741, 4.946, 13.639], [5.96, 4.856, 15.791], [8.94, 2.442, 6.791], [2.239, 0.499, 6.076], [9.228, 8.556, 6.733], [8.087, 7.658, 5.964], [5.133, 6.892, 8.356], [8.111, 5.044, 6.366], [3.501, 2.99, 5.928], [4.367, 2.756, 8.961], [4.866, 2.257, 6.418], [9.986, 2.814, 10.632], [2.849, 6.98, 5.57], [3.788, 5.557, 12.139], [3.508, 9.333, 8.251], [3.264, 0.193, 7.357], [6.653, 6.576, 7.908], [2.259, 8.384, 7.788], [7.666, 7.67, 10.725], [0.529, 7.291, 12.775], [0.43, 4.015, 13.679], [3.944, 9.963, 11.186], [0.204, 7.961, 6.276], [2.914, 4.412, 9.81], [7.837, 4.151, 11.402], [8.149, 6.126, 12.901], [4.154, 8.525, 11.899], [1.892, 3.324, 15.793], [8.663, 4.085, 8.902], [6.633, 0.645, 10.037], [3.221, 9.665, 9.778], [10.032, 5.353, 11.026], [4.171, 5.089, 10.632], [1.703, 2.086, 9.306], [4.799, 5.359, 16.866], [9.102, 10.183, 6.481], [2.8, 1.732, 5.145], [9.939, 0.973, 8.71], [10.148, 7.739, 24.091], [6.824, 4.753, 18.707], [8.327, 10.316, 20.921], [6.647, 2.491, 24.094], [1.438, 4.965, 20.891], [1.4, 3.784, 24.466], [3.147, 1.016, 22.704], [8.342, 4.953, 20.944], [10.146, 8.99, 22.508], [3.148, 2.49, 24.092], [2.993, 9.055, 20.327], [10.133, 9.465, 20.296], [8.77, 7.925, 20.211], [4.945, 6.154, 18.911], [8.398, 1.345, 24.518], [3.147, 6.267, 22.706], [6.649, 6.266, 22.706], [8.396, 9.034, 24.466], [8.398, 5.154, 22.993], [3.388, 7.13, 19.777], [10.148, 6.268, 22.702], [1.396, 1.343, 24.516], [2.718, 4.929, 16.559], [8.663, 6.855, 17.402], [5.014, 2.398, 20.413], [10.236, 3.605, 20.387], [3.148, 7.74, 24.093], [4.897, 1.344, 24.517], [1.429, 10.228, 20.938], [4.93, 4.957, 20.692], [10.147, 1.017, 22.705], [6.21, 9.415, 16.025], [10.156, 5.188, 19.101], [4.898, 6.594, 24.518], [8.166, 3.056, 17.59], [6.647, 8.989, 22.509], [10.147, 3.741, 22.511], [2.825, 5.729, 14.723], [1.524, 6.203, 19.264], [6.833, 9.025, 20.398], [6.649, 7.739, 24.093], [3.086, 4.712, 18.713], [3.158, 0.53, 16.279], [4.893, 3.785, 24.466], [8.394, 3.786, 24.468], [6.556, 3.432, 16.288], [6.648, 1.017, 22.706], [1.331, 2.511, 20.286], [8.4, 6.593, 24.518], [4.897, -0.096, 22.993], [6.444, 7.081, 19.855], [8.318, 2.772, 19.635], [3.147, 3.74, 22.508], [3.192, 3.263, 20.21], [6.547, 3.592, 20.459], [1.396, -0.096, 22.99], [3.081, 3.456, 13.482], [4.897, 5.154, 22.994], [4.897, 9.034, 24.466], [8.396, -0.095, 22.993], [6.647, 3.739, 22.51], [7.195, 5.928, 15.652], [10.045, 5.647, 13.04], [1.396, 9.034, 24.464], [1.632, 6.38, 17.248], [1.009, 8.015, 19.797], [3.148, 8.988, 22.509], [10.148, 2.49, 24.094], [8.321, 6.23, 19.344], [1.397, 5.154, 22.994], [1.396, 6.594, 24.518], [4.895, 9.722, 20.739], [3.48, 0.606, 17.744], [2.77, 9.975, 18.53], [1.735, 8.723, 15.599], [4.979, 8.067, 17.824], [5.584, 1.254, 15.0], [6.143, 7.623, 13.026], [5.825, 9.302, 17.443], [5.194, 4.779, 14.371], [8.692, 5.965, 16.156], [9.058, 4.529, 16.569], [9.65, 6.43, 15.093], [-0.008, 0.171, 16.194], [1.324, 1.588, 13.704], [5.438, 4.026, 10.878], [2.993, 0.381, 12.114], [6.595, 3.255, 11.579], [6.979, 9.432, 18.451], [3.332, 1.957, 18.413], [9.878, -0.058, 18.59], [8.219, 1.123, 16.971], [5.037, 0.193, 17.852], [4.962, 8.628, 13.284], [9.754, 0.819, 17.308], [7.051, 2.061, 10.69], [10.133, 2.292, 17.701]]}, "run_times": ["melt and quench of 2 cells with the learned potential PET-MAD, 64 runs (169 atoms): 2,009 to 7,471 s each on 4 vCPUs (AMD EPYC, Intel Xeon).", "r²SCAN relaxation, 128 runs (169 atoms): 152 to 1,384 s each on 16 vCPUs (AMD EPYC, Intel Xeon).", "HSE06 single point, 4 runs (169 atoms): 619 to 763 s each on 16 vCPUs (AMD EPYC)."]}